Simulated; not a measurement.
{"formula": "Zr3Cu2Zn7", "space_group": "R-3m", "property": "Bader charges", "method": {"name": "r²SCAN, with Bader's analysis of the density", "program": "our DFT code", "known_error": "In our tests on over 100 crystals, our DFT code's and VASP's mean charges of an element differed by 0.01 e in the median, and by about 0.3 e at most, in perchlorates, where our DFT code's match a calculation with all the electrons."}, "notes": ["Sites are numbered by element in the order of the structure's list, and are given only where an element's atoms differ by 0.05 e or more.", "A Bader charge is not an oxidation state: in a salt it's usually smaller, and in an alloy it also counts how the atoms share the space.", "Our own script averages the atoms' charges, and gives any maximum of the density on a bond between two like atoms of a non-metal or metalloid to those atoms.", "Electrons between the atoms, as in an electride, count as an atom's unless the density has a maximum there.", "The remaining notes are on the crystal's structure and ground state.", "r²SCAN can give a metal moments that are too large, or that the real one lacks, and can choose the wrong order."], "values": {"mean_charges_e": {"Zr": 1.29, "Cu": -0.47, "Zn": -0.42}, "charges_of_unlike_sites_e": {"Zr1": 1.5, "Zr2": 1.19, "Zn1": -0.57, "Zn2": -0.39}, "mean_basin_volumes_Å3": {"Zr": 16.5, "Cu": 14.6, "Zn": 15.4}}, "structure": {"cell": {"a": 5.128, "c": 24.55}, "sites": [["Zr", "3a", 0, 0, 0], ["Zr", "6c", 0, 0, 0.1428], ["Cu", "6c", 0, 0, 0.3345], ["Zn", "3b", 0, 0, 0.5], ["Zn", "18h", 0.1641, 0.8359, 0.2517]], "relaxed_in": "r²SCAN", "starting_structure": "a calculated one from the Alexandria database"}, "ground_state": {"method": "r²SCAN", "program": "our DFT code", "energy_above_hull_meV_per_atom": 18, "magnetic_order": "ferromagnetic"}, "run_times": {"this_property": ["Our DFT code, r²SCAN single point with Bader charges (12 atoms, 784 k-points, spin-polarised): 44 s on 16 vCPUs (AMD EPYC)."]}}